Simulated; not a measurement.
{"formula": "SrLaCrO4", "space_group": "I4mm", "property": "band gap and magnetic moments under pressure", "method": {"name": "r²SCAN+U (U = 1 eV on Cr), from cells of slightly less and more volume with the shape and atoms relaxed, at 0 K", "program": "dft", "known_error": "In our tests of r²SCAN on nine mostly stiff crystals without moments, the gap's dE/d ln V was on average 1.0 eV from the measured one and its dE/dP 7 meV per GPa, though a soft crystal's error per GPa can be many times that, and those tests say nothing of a magnet's slopes."}, "notes": ["The remaining notes are on the crystal's structure and ground state.", "In our tests on oxides, the gap in r²SCAN with a U missed measured ones by 0.5 eV on average, and was about as often too wide as too narrow.", "r²SCAN+U can choose the wrong magnetic order, or give one to a crystal that really has none."], "values": {"gap_slope_with_pressure_meV_per_GPa": -31.0, "gap_slope_with_log_volume_eV": 4.84, "least_direct_gap_slope_with_log_volume_eV": 3.47, "log_moment_slope_with_log_volume": 0.24, "hydrostatic_bulk_modulus_GPa": 156}, "structure": {"cell": {"a": 3.871, "c": 12.416}, "sites": [["Sr", "2a", 0, 0, 0], ["La", "2a", 0, 0, 0.2824], ["Cr", "2a", 0, 0, 0.6387], ["O", "2a", 0, 0, 0.4724], ["O", "2a", 0, 0, 0.804], ["O", "4b", 0, 0.5, 0.1458]], "relaxed_in": "r²SCAN+U (U = 1 eV on Cr)", "starting_structure": "a calculated one, made by putting other elements into a structure from the Materials Project or the Crystallography Open Database and relaxing it with the learned potential PET-OMat"}, "ground_state": {"method": "r²SCAN+U", "program": "dft", "energy_above_hull_meV_per_atom": 0, "band_gap_eV": 2.47, "magnetic_order": "antiferromagnetic"}, "notes_on_the_results": {"notes": ["With 2% less and more volume (steps of 0.02 in ln V), and the shape and atoms relaxed, in the same magnetic order, the pressure changes by +3.26 and −2.98 GPa, which is a bulk modulus of 156 GPa. Each 1% of volume changes a by 0.35% and c by 0.30%.", "The r²SCAN+U gap changes by −98 meV when squeezed and by +95 meV when stretched, so dE/d ln V is 4.84 eV and dE/dP is −31.0 meV per GPa.", "The least direct gap changes by −71 meV when squeezed and by +68 meV when stretched, so its dE/d ln V is 3.47 eV and its dE/dP is −22.2 meV per GPa.", "The integral of the spin density's size, which is 0.43 μB per atom, changes by −0.49% when squeezed and by +0.49% when stretched, so d ln m/d ln V is 0.24."]}, "run_times": {"this_property": ["r²SCAN+U relaxation in a fixed cell, 6 runs (14 atoms, 200 k-points, spin-polarised): from 14 s (1 step) to 28 s (4 steps) on 16 vCPUs (AMD EPYC), summing to 2.0 min.", "r²SCAN+U single point with band energies, 3 runs (14 atoms, 200 k-points, bands at 47 k-points, spin-polarised): 16 to 21 s each on 16 vCPUs (AMD EPYC), summing to 54 s.", "Together these used 47 vCPU-minutes."]}}